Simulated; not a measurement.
{"series": "Crystals in P4/nmm with 2 La, 2+2 Pd and 2+2 X in the primitive cell: Hall coefficients", "what_changes": "the element X, and at times its site or the structure's type", "about": "These values are gathered from the members' own records, and the series may have further members that aren't given here. A pair of members is compared in the methods that have both. The methods disagree on it if two put it in opposite orders, each by more than any stated margin, and it's otherwise too close to tell if one is within that margin. Signs are counted likewise. A percentage is null where the mean size is within the margin. Agreement between methods doesn't show that they're right.", "quantities": [{"quantity": "the mean weak-field Hall coefficient at 295 K, for equal mean free paths, in 1e-10 m³/C", "methods_and_checks": ["Plane-wave PAW DFT, on perfect crystals at zero pressure, some of which may really be disordered, or stable only at another pressure or temperature. The main method is r²SCAN. Every method takes the main one's 0 K lattice. The transport is semiclassical, and the scattering isn't calculated: all states are assumed to have equal paths. The mean is a third of the Hall tensor's trace, and is negative for electrons. Our Hall coefficients missed their lab check, which was fixed beforehand for equal paths. In 15 nonmagnetic compounds at room temperature, two of them silicides and none an aluminide, the main method's differed from the measured ones by a median 59%, with one sign wrong, and 5 of 14 elements' signs were wrong too. For equal times the compounds' differed by 57%, with no sign wrong. With the phonons' own scattering they differed by 39%, with no sign wrong, in the 14 that gave a value. Most of the measurements are of films or were read off figures, and three doubtful ones were left out. Other studies of three of our worst misses, which we looked for only afterwards, differ from those used by up to tenfold and lie nearer to ours, so these figures may overstate our errors up to twofold."], "members": [{"member": "LaPd2Al2 (P4/nmm)", "note": "In HSE06 the program warned of a possible lower state, with a gap or unpaired spins, though true metals can get that warning too. None was searched for. The mean Hall coefficient's sign depends on the scattering: r²SCAN's for equal paths is the opposite of that for equal times, and so may be wrong. In r²SCAN its bands' parts of the mean Hall coefficient for equal paths nearly cancel, so unequal scattering could change even its sign. In r²SCAN its ρλ differs 3.6-fold between directions, so a polycrystal's Hall coefficient can lie far from this mean.", "r²SCAN": -0.455, "PBEsol": -0.638, "LAK": -0.293, "HSE06": -0.335, "r²SCAN with spin–orbit coupling": -0.354}, {"member": "LaPd2Ga2 (P4/nmm)", "note": "In r²SCAN the search couldn't confirm that it has no lower, magnetic state. In HSE06 the program warned of a possible lower state, with a gap or unpaired spins, though true metals can get that warning too. None was searched for. The mean Hall coefficient's sign depends on the scattering: r²SCAN's for equal paths is the opposite of that for equal times, and so may be wrong. In r²SCAN its bands' parts of the mean Hall coefficient for equal paths nearly cancel, so unequal scattering could change even its sign. In r²SCAN its ρλ differs 3.3-fold between directions, so a polycrystal's Hall coefficient can lie far from this mean.", "r²SCAN": -0.625, "PBEsol": -1.08, "LAK": -0.254, "HSE06": -0.112, "r²SCAN with spin–orbit coupling": -0.656}, {"member": "LaPd2Sb2 (P4/nmm)", "note": "In HSE06 the program warned of a possible lower state, with a gap or unpaired spins, though true metals can get that warning too. None was searched for.", "r²SCAN": 2.63, "PBEsol": 1.37, "LAK": 2.74, "HSE06": 3.14, "r²SCAN with spin–orbit coupling": 2.48}], "agreement": {"margin": 0.05, "all methods": {"on_each_member's_sign": {"agree": 3, "disagree": 0}, "on_each_pair's_order": {"agree": 2, "disagree": 1}}, "PBEsol against r²SCAN": {"on_each_member's_sign": {"agree": 3, "disagree": 0}, "on_each_pair's_order": {"agree": 3, "disagree": 0}, "mean_difference": -0.633, "mean_absolute_difference_as_percent_of_the_mean_size": 51.2, "mean_absolute_difference_in_changes_between_members_as_percent_of_their_mean_size": 33.1}, "LAK against r²SCAN": {"on_each_member's_sign": {"agree": 3, "disagree": 0}, "on_each_pair's_order": {"agree": 2, "disagree": 0, "too_close_to_tell": 1}, "mean_difference": 0.214, "mean_absolute_difference_as_percent_of_the_mean_size": 17.3, "mean_absolute_difference_in_changes_between_members_as_percent_of_their_mean_size": 8.0}, "HSE06 against r²SCAN": {"on_each_member's_sign": {"agree": 3, "disagree": 0}, "on_each_pair's_order": {"agree": 2, "disagree": 1}, "mean_difference": 0.381, "mean_absolute_difference_as_percent_of_the_mean_size": 30.8, "mean_absolute_difference_in_changes_between_members_as_percent_of_their_mean_size": 12.1}, "r²SCAN with spin–orbit coupling against r²SCAN": {"on_each_member's_sign": {"agree": 3, "disagree": 0}, "on_each_pair's_order": {"agree": 3, "disagree": 0}, "mean_difference": -0.0267, "mean_absolute_difference_as_percent_of_the_mean_size": 7.6, "mean_absolute_difference_in_changes_between_members_as_percent_of_their_mean_size": 7.7}}}, {"quantity": "the mean weak-field Hall coefficient at 295 K, for equal relaxation times, in 1e-10 m³/C", "methods_and_checks": ["Plane-wave PAW DFT, on perfect crystals at zero pressure, some of which may really be disordered, or stable only at another pressure or temperature. The main method is r²SCAN. Every method takes the main one's 0 K lattice. The transport is semiclassical, and the scattering isn't calculated: all states are assumed to have equal times. The mean is a third of the Hall tensor's trace, and is negative for electrons. Our Hall coefficients missed their lab check, which was fixed beforehand for equal paths. In 15 nonmagnetic compounds at room temperature, two of them silicides and none an aluminide, the main method's differed from the measured ones by a median 59%, with one sign wrong, and 5 of 14 elements' signs were wrong too. For equal times the compounds' differed by 57%, with no sign wrong. With the phonons' own scattering they differed by 39%, with no sign wrong, in the 14 that gave a value. Most of the measurements are of films or were read off figures, and three doubtful ones were left out. Other studies of three of our worst misses, which we looked for only afterwards, differ from those used by up to tenfold and lie nearer to ours, so these figures may overstate our errors up to twofold."], "members": [{"member": "LaPd2Al2 (P4/nmm)", "note": "In HSE06 the program warned of a possible lower state, with a gap or unpaired spins, though true metals can get that warning too. None was searched for. The mean Hall coefficient's sign depends on the scattering: r²SCAN's for equal paths is the opposite of that for equal times, and so may be wrong. In r²SCAN its bands' parts of the mean Hall coefficient for equal paths nearly cancel, so unequal scattering could change even its sign. In r²SCAN its ρλ differs 3.6-fold between directions, so a polycrystal's Hall coefficient can lie far from this mean.", "r²SCAN": 0.97, "PBEsol": 1.21, "LAK": 0.929, "HSE06": 0.876, "r²SCAN with spin–orbit coupling": 1.22}, {"member": "LaPd2Ga2 (P4/nmm)", "note": "In r²SCAN the search couldn't confirm that it has no lower, magnetic state. In HSE06 the program warned of a possible lower state, with a gap or unpaired spins, though true metals can get that warning too. None was searched for. The mean Hall coefficient's sign depends on the scattering: r²SCAN's for equal paths is the opposite of that for equal times, and so may be wrong. In r²SCAN its bands' parts of the mean Hall coefficient for equal paths nearly cancel, so unequal scattering could change even its sign. In r²SCAN its ρλ differs 3.3-fold between directions, so a polycrystal's Hall coefficient can lie far from this mean.", "r²SCAN": 0.259, "PBEsol": 0.08, "LAK": 0.703, "HSE06": 0.836, "r²SCAN with spin–orbit coupling": 0.316}, {"member": "LaPd2Sb2 (P4/nmm)", "note": "In HSE06 the program warned of a possible lower state, with a gap or unpaired spins, though true metals can get that warning too. None was searched for.", "r²SCAN": 3.78, "PBEsol": 3.08, "LAK": 3.41, "HSE06": 3.63, "r²SCAN with spin–orbit coupling": 3.78}], "agreement": {"margin": 0.05, "all methods": {"on_each_member's_sign": {"agree": 3, "disagree": 0}, "on_each_pair's_order": {"agree": 2, "disagree": 0, "too_close_to_tell": 1}}, "PBEsol against r²SCAN": {"on_each_member's_sign": {"agree": 3, "disagree": 0}, "on_each_pair's_order": {"agree": 3, "disagree": 0}, "mean_difference": -0.213, "mean_absolute_difference_as_percent_of_the_mean_size": 22.3, "mean_absolute_difference_in_changes_between_members_as_percent_of_their_mean_size": 26.7}, "LAK against r²SCAN": {"on_each_member's_sign": {"agree": 3, "disagree": 0}, "on_each_pair's_order": {"agree": 3, "disagree": 0}, "mean_difference": 0.011, "mean_absolute_difference_as_percent_of_the_mean_size": 17.1, "mean_absolute_difference_in_changes_between_members_as_percent_of_their_mean_size": 23.1}, "HSE06 against r²SCAN": {"on_each_member's_sign": {"agree": 3, "disagree": 0}, "on_each_pair's_order": {"agree": 2, "disagree": 0, "too_close_to_tell": 1}, "mean_difference": 0.111, "mean_absolute_difference_as_percent_of_the_mean_size": 16.4, "mean_absolute_difference_in_changes_between_members_as_percent_of_their_mean_size": 20.6}, "r²SCAN with spin–orbit coupling against r²SCAN": {"on_each_member's_sign": {"agree": 3, "disagree": 0}, "on_each_pair's_order": {"agree": 3, "disagree": 0}, "mean_difference": 0.102, "mean_absolute_difference_as_percent_of_the_mean_size": 6.1, "mean_absolute_difference_in_changes_between_members_as_percent_of_their_mean_size": 7.1}}}, {"quantity": "the transverse magnetoresistance at 295 K, in 10 T and for a path of 10 nm, in %", "methods_and_checks": ["Plane-wave PAW DFT, on perfect crystals at zero pressure, some of which may really be disordered, or stable only at another pressure or temperature. The main method is r²SCAN. Every method takes the main one's 0 K lattice. The transport is semiclassical, and the scattering isn't calculated: all states are assumed to have equal paths. It's a mean over three axes at right angles, and has no lab check."], "members": [{"member": "LaPd2Al2 (P4/nmm)", "note": "In HSE06 the program warned of a possible lower state, with a gap or unpaired spins, though true metals can get that warning too. None was searched for.", "r²SCAN": 2.9, "PBEsol": 3.1, "LAK": 2.9, "HSE06": 2.8, "r²SCAN with spin–orbit coupling": 2.9}, {"member": "LaPd2Ga2 (P4/nmm)", "note": "In r²SCAN the search couldn't confirm that it has no lower, magnetic state. In HSE06 the program warned of a possible lower state, with a gap or unpaired spins, though true metals can get that warning too. None was searched for.", "r²SCAN": 3.3, "PBEsol": 3.2, "LAK": 3.2, "HSE06": 3.1, "r²SCAN with spin–orbit coupling": 3.4}, {"member": "LaPd2Sb2 (P4/nmm)", "note": "In HSE06 the program warned of a possible lower state, with a gap or unpaired spins, though true metals can get that warning too. None was searched for.", "r²SCAN": 4.4, "PBEsol": 4.0, "LAK": 4.4, "HSE06": 4.3, "r²SCAN with spin–orbit coupling": 4.1}], "agreement": {"margin": 0.01, "all methods": {"on_each_member's_sign": {"agree": 3, "disagree": 0}, "on_each_pair's_order": {"agree": 3, "disagree": 0}}, "PBEsol against r²SCAN": {"on_each_member's_sign": {"agree": 3, "disagree": 0}, "on_each_pair's_order": {"agree": 3, "disagree": 0}, "mean_difference": -0.1, "mean_absolute_difference_as_percent_of_the_mean_size": 6.6, "mean_absolute_difference_in_changes_between_members_as_percent_of_their_mean_size": 40.0}, "LAK against r²SCAN": {"on_each_member's_sign": {"agree": 3, "disagree": 0}, "on_each_pair's_order": {"agree": 3, "disagree": 0}, "mean_difference": -0.0333, "mean_absolute_difference_as_percent_of_the_mean_size": 0.9, "mean_absolute_difference_in_changes_between_members_as_percent_of_their_mean_size": 6.7}, "HSE06 against r²SCAN": {"on_each_member's_sign": {"agree": 3, "disagree": 0}, "on_each_pair's_order": {"agree": 3, "disagree": 0}, "mean_difference": -0.133, "mean_absolute_difference_as_percent_of_the_mean_size": 3.8, "mean_absolute_difference_in_changes_between_members_as_percent_of_their_mean_size": 6.7}, "r²SCAN with spin–orbit coupling against r²SCAN": {"on_each_member's_sign": {"agree": 3, "disagree": 0}, "on_each_pair's_order": {"agree": 3, "disagree": 0}, "mean_difference": -0.0667, "mean_absolute_difference_as_percent_of_the_mean_size": 3.8, "mean_absolute_difference_in_changes_between_members_as_percent_of_their_mean_size": 26.7}}}]}